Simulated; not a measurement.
{"formula": "Mn3GeBr8", "space_group": "R-3m", "property": "altermagnetism and spin splitting", "method": {"name": "r²SCAN+U+rVV10 (U = 1.7 eV on Mn)", "program": "dft", "known_error": "Its classing of a given order agreed with a second analysis for all 137 antiferromagnets in our tests, so it is as sure as the calculated order and structure."}, "notes": ["These values belong to the calculated collinear order, which may well not be the real one, and another order would have others.", "The remaining notes are on the crystal's structure and ground state.", "In our tests on five chlorides and bromides, the gap in r²SCAN with a U was up to 1.5 eV too narrow.", "r²SCAN+U+rVV10 can choose the wrong magnetic order, or give one to a crystal that really has none."], "structure": {"cell": {"a": 7.806, "c": 18.801}, "sites": [["Mn", "9d", 0.5, 0, 0.5], ["Ge", "3b", 0, 0, 0.5], ["Br", "6c", 0, 0, 0.2469], ["Br", "18h", 0.1615, 0.8385, 0.0848]], "relaxed_in": "r²SCAN+U+rVV10 (U = 1.7 eV on Mn)", "starting_structure": "a calculated one from the Alexandria database"}, "values": {"is_altermagnet": false, "largest_spin_moment_within_a_sphere_μB": 4.57}, "ground_state": {"method": "r²SCAN+U+rVV10", "program": "dft", "energy_above_hull_meV_per_atom": 7, "magnetic_order": "antiferromagnetic"}, "notes_on_the_results": {"notes": ["In the calculated order, spins are parallel out to 3.90 Å, and opposed in all of the Mn–Mn pairs at 6.66 Å and in none at 6.76 Å. The real crystal's pattern can be another.", "It isn't an altermagnet, since a translation takes one spin's atoms to the other's, which makes the two spins' bands the same at every k-point. None of the orders that were searched is one.", "The remaining notes are on the crystal's structure and ground state.", "The crystal's relaxation began in space group C2/m with 12 atoms in the primitive cell, and ended within 0.03 Å of the higher symmetry of space group R-3m."]}}